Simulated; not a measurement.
{"formula": "Mg14ZnCoO16", "space_group": "P4/mmm", "property": "altermagnetism and spin splitting", "method": {"name": "r²SCAN+U (U = 2.3 eV on Co)", "program": "dft", "known_error": "Its classing of a given order agreed with a second analysis for all 137 antiferromagnets in our tests, so it is as sure as the calculated order and structure."}, "notes": ["The remaining notes are on the crystal's structure and ground state.", "In our tests on oxides, the gap in r²SCAN with a U missed measured ones by 0.5 eV on average, and was about as often too wide as too narrow.", "r²SCAN+U can choose the wrong magnetic order, or give one to a crystal that really has none."], "structure": {"cell": {"a": 8.426, "c": 4.213}, "sites": [["Mg", "2e", 0, 0.5, 0.5], ["Mg", "4k", 0.25, 0.25, 0.5], ["Mg", "4l", 0.25, 0, 0], ["Mg", "4n", 0.25, 0.5, 0], ["Zn", "1b", 0, 0, 0.5], ["Co", "1d", 0.5, 0.5, 0.5], ["O", "1a", 0, 0, 0], ["O", "1c", 0.5, 0.5, 0], ["O", "2f", 0, 0.5, 0], ["O", "4j", 0.25, 0.25, 0], ["O", "4m", 0.2528, 0, 0.5], ["O", "4o", 0.2472, 0.5, 0.5]], "relaxed_in": "r²SCAN+U (U = 2.3 eV on Co)", "starting_structure": "a calculated one from the Materials Project"}, "values": {"is_altermagnet": false, "largest_spin_moment_within_a_sphere_μB": 2.59}, "ground_state": {"method": "r²SCAN+U", "program": "dft", "energy_above_hull_meV_per_atom": 6, "magnetic_order": "antiferromagnetic"}, "notes_on_the_results": {"notes": ["In the calculated order, spins are opposed in all of the Co–Co pairs at 4.21 Å. The real crystal's pattern can be another.", "It isn't an altermagnet, since a translation takes one spin's atoms to the other's, which makes the two spins' bands the same at every k-point. None of the orders that were searched is one."]}}